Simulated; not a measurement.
{"formula": "Au3Bi2Sb", "space_group": "Cmcm", "property": "orbital make-up of the electronic states", "method": {"name": "r²SCAN+rVV10, with Löwdin's projections of the states", "program": "our DFT code", "known_error": "In our tests on 61 crystals, our DFT code and VASP agreed within 0.05 eV on a centre and 1 point on a share nine times in ten, but another choice of orbitals often changes a share by 10 to 60% of itself, and typically moves a centre by 0.1 eV, or by 0.3 for an early metal's d and 0.7 for a metal's p."}, "notes": ["Our DFT code projects the states on free atoms' orbitals, made orthogonal by Löwdin's method, and our own script averages over energy, so counts and shares are approximate.", "A shell's centre is the mean energy of the middle 80% of its filled states, over all its element's atoms, and its marks are the means around their 10% and 90% points. Its count includes its share of the bonds, so a formally empty shell has one too.", "Energies are from the Fermi level, and states are counted down to −12 eV, or −17 for Bi 6s, Bi 6p, Sb 5s and Sb 5p. A shell may have gaps between its marks, so its centre is a mean and needn't be a level. Weight in a distant band can pull a mark far out, and the centre too.", "Densities of states are of both spins, and are converged to about 5%, except beside narrow peaks and in dips. Those at the Fermi level are averaged over about 0.1 eV, so beside a steep edge they take in its tail.", "The rest of the states lies in shells that aren't named, such as most elements' outer s, or in no orbital, as between the atoms. Most metals' empty p shells aren't projected on, so their neighbours' counts and shares take in part of that weight.", "These states are calculated without spin–orbit coupling, which would split Au 5d, Bi 6p and Sb 5p."], "structure": {"cell": {"a": 13.646, "b": 7.757, "c": 5.558}, "sites": [["Au", "4a", 0, 0, 0], ["Au", "8e", 0.3468, 0, 0], ["Bi", "8g", 0.1723, 0.1607, 0.25], ["Sb", "4c", 0, 0.6761, 0.25]], "relaxed_in": "r²SCAN+rVV10", "starting_structure": "a calculated one from the Alexandria database"}, "values": {"filled_shells": {"Au 5d": {"electrons_per_atom": 9.6, "centre_eV": -5.03, "lower_mark_eV": -6.4, "upper_mark_eV": -3.4}, "Bi 6s": {"electrons_per_atom": 1.9, "centre_eV": -11.09, "lower_mark_eV": -12.5, "upper_mark_eV": -4.5}, "Bi 6p": {"electrons_per_atom": 3.2, "centre_eV": -3.34, "lower_mark_eV": -6.6, "upper_mark_eV": -0.6}, "Sb 5s": {"electrons_per_atom": 1.9, "centre_eV": -9.45, "lower_mark_eV": -11.0, "upper_mark_eV": -2.8}, "Sb 5p": {"electrons_per_atom": 3.4, "centre_eV": -3.63, "lower_mark_eV": -6.7, "upper_mark_eV": -0.6}}, "states_at_the_fermi_level_per_eV_per_atom": 0.43, "mean_states_per_eV_per_atom_in_ranges_from_the_fermi_level": {"−1.5 to 0 eV": 0.41, "−0.3 to 0 eV": 0.4, "0 to 0.3 eV": 0.41, "0 to 1.5 eV": 0.4}, "shares_at_the_fermi_level_percent": {"Bi 6p": 46, "Sb 5p": 24, "Au 5d": 13, "Bi 6s": 2, "Sb 5s": 2, "the rest": 13}, "states_at_the_fermi_level_per_eV_per_atom_of_its_element": {"Au 5d": 0.11, "Bi 6s": 0.027, "Bi 6p": 0.59, "Sb 5s": 0.048, "Sb 5p": 0.62}}, "ground_state": {"method": "r²SCAN+rVV10", "program": "our DFT code", "energy_above_hull_meV_per_atom": 19, "magnetic_order": "none"}, "notes_on_the_results": {"notes": ["Within 1.5 eV of the Fermi level the density of states, per eV and atom and averaged over about 0.1 eV, is highest (0.46) at −1.20 eV. Within 1.5 eV of the Fermi level it is lowest (0.35) at +1.40 eV."]}, "run_times": {"this_property": ["Our DFT code, r²SCAN+rVV10 single point with density of states (12 atoms, 252 k-points, 1,200-point k-mesh for the density of states): 65 s on 16 vCPUs (AMD EPYC)."]}}